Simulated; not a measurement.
{"formula": "La3BiCu2O8", "space_group": "P4mm", "property": "electronic permittivity and Born charges", "method": {"name": "HSE06 perturbation theory, with the ions held, on the structure from r²SCAN, in its magnetic order and averaged over that order's domains", "program": "dft", "known_error": "In our tests of HSE06 on 15 magnetic insulators, beside four in which it gave no value or didn't finish, the electronic permittivity was typically 6% from the measured one, and no crystal's mean error was much over 10%, except in two compounds of Eu, whose values were 20 and 51% too high."}, "notes": ["HSE06, or a U, can also open a gap in a crystal that is really a metal, and an insulator's response then doesn't apply to it.", "The indices and the reflectance, at normal incidence, hold well below the gap and above the vibrations, and the polarisability is by Clausius and Mossotti's relation. A single permittivity is a mean over directions, and the single index and the reflectance follow from the mean electronic permittivity. The principal indices are listed lowest first, and the birefringence is their spread.", "Tensors have x along a and y in the plane of a and b, and a Born tensor is that of the atom at its site's listed position, with a row for each direction of the field. An element's sites are numbered in the structure's order.", "The structure's stability wasn't tested in HSE06.", "The remaining notes are on the crystal's structure and ground state.", "r²SCAN binds monovalent Cu in oxides too weakly against divalent Cu and the metal, by about 0.1 eV for each Cu atom in our test against measurement. So it makes Cu₂O unstable against CuO and Cu, though the real one is stable.", "Without a U, r²SCAN can turn an insulating oxide or halide with moments into a metal.", "r²SCAN can give a metal moments that are too large, or that the real one lacks, and can choose the wrong order."], "caution": "Some of these results are doubtful; see the notes after them.", "values": {"electronic_permittivity": 5.2, "refractive_index": 2.28, "principal_refractive_indices": [2.108, 2.362, 2.362], "birefringence": 0.254, "reflectance_below_the_gap": 0.152, "electronic_polarisability_Å3_per_formula_unit": 27.7, "electronic_permittivity_tensor": [[5.58, 0, 0], [0, 5.58, 0], [0, 0, 4.44]], "born_charges_e": [{"site": "La1", "mean": 4.13, "tensor": [[3.94, 0, 0], [0, 3.94, 0], [0, 0, 4.52]]}, {"site": "La2", "mean": 4.17, "tensor": [[4.1, 0, 0], [0, 4.1, 0], [0, 0, 4.31]]}, {"site": "La3", "mean": 4.18, "tensor": [[3.97, 0, 0], [0, 3.97, 0], [0, 0, 4.61]]}, {"site": "Bi", "mean": 4.61, "tensor": [[5.05, 0, 0], [0, 5.05, 0], [0, 0, 3.73]]}, {"site": "Cu1", "mean": 2.03, "tensor": [[2.77, 0, 0], [0, 2.77, 0], [0, 0, 0.53]]}, {"site": "Cu2", "mean": 2.09, "tensor": [[2.77, 0, 0], [0, 2.77, 0], [0, 0, 0.72]]}, {"site": "O1", "mean": -2.46, "tensor": [[-2.16, 0, 0], [0, -3.02, 0], [0, 0, -2.19]]}, {"site": "O2", "mean": -2.75, "tensor": [[-2.97, 0, 0], [0, -2.67, 0], [0, 0, -2.61]]}, {"site": "O3", "mean": -2.57, "tensor": [[-2.98, 0, 0], [0, -2.56, 0], [0, 0, -2.16]]}, {"site": "O4", "mean": -2.83, "tensor": [[-2.61, 0, 0], [0, -3.63, 0], [0, 0, -2.24]]}]}, "structure": {"cell": {"a": 3.977, "c": 12.587}, "sites": [["La", "1a", 0, 0, 0], ["La", "1a", 0, 0, 0.2972], ["La", "1b", 0.5, 0.5, 0.5021], ["Bi", "1b", 0.5, 0.5, 0.7989], ["Cu", "1a", 0, 0, 0.6477], ["Cu", "1b", 0.5, 0.5, 0.1441], ["O", "2c", 0.5, 0, 0.141], ["O", "2c", 0.5, 0, 0.3955], ["O", "2c", 0.5, 0, 0.6426], ["O", "2c", 0.5, 0, 0.8927]], "relaxed_in": "r²SCAN", "starting_structure": "a calculated one, made by putting other elements into a structure from the Materials Project or the Crystallography Open Database and relaxing it with the learned potential PET-OMat"}, "ground_state": {"method": "r²SCAN", "program": "dft", "energy_above_hull_meV_per_atom": 39, "magnetic_order": "antiferromagnetic"}, "notes_on_the_results": {"notes": ["The crystal has no gap in r²SCAN, and a separate run found one of 1.55 eV in HSE06. Spin–orbit coupling, which is left out, may narrow or close this gap. In our tests on 266 insulators with bismuth, it took 0.45 eV off the gap in the median, and up to 1.7.", "Where the gap without exact exchange is narrow or closed, as it is here, HSE06's electronic permittivity can be far off. In our test on PbS, as HSE06 relaxed it, it was 24% too low."]}, "run_times": {"this_property": ["HSE06 single point (28 atoms, 18 k-points, spin-polarised): 70 s on 16 vCPUs (AMD EPYC).", "HSE06 DFPT permittivity and Born charges with their ground state (28 atoms, 18 k-points, further k-points of its own for the field's response, spin-polarised): 13 min on 32 vCPUs (AMD EPYC).", "Together these used 7.1 vCPU-hours."]}}